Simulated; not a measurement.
{"step": "Ru(CH3CH(CH2)CH3)Cl(CO)3* → Ru(CH3C(CH2)CH3)Cl(CO)3* + H*", "abbreviations": {"CH3CH(CH2)CH3": "isobutyl, C4H9"}, "face": "RuAl(110)", "about": "Part of a network of reactions for the thermal atomic layer deposition of RuAl on itself. The slab was cut from the crystal at rev-vdW-DF2's lattice (a = 2.993 Å), and is 6.3 Å thick, with its lowest 50% of atoms held and Al and Ru outermost. In rev-vdW-DF2 its surface energy is 42% above that of the lowest face that was tried, (100), at chemical potentials midway between those of the film's equilibria with its two neighbouring solids. In rev-vdW-DF2's tests of this slab with Cl, CO and an adatom, a finer k-mesh than the energies' moved an energy of adsorption by up to 0.007 eV (0.4%), a wider cell (where the site was the same) by 0.01 eV (0.6%), and more held layers by 0.05 eV (2.7%), where the percentages are of those energies' mean size. The clean slab has no moment in rev-vdW-DF2, but r²SCAN+rVV10 has a magnetic state that is 1 meV an atom lower, which isn't used.", "method": "Plane-wave PAW DFT in our DFT code. rev-vdW-DF2 made the structures and vibrations, from starts that learned potentials proposed, and r²SCAN+rVV10, optB88-vdW and RPBE are single points on those structures. optB88-vdW is close kin to rev-vdW-DF2, so their agreement shows little, and RPBE has no dispersion, so it binds large fragments too weakly. A star marks what is adsorbed. Each fragment is alone in its cell on a clean face, where a film that grows is crowded and rough. Energies are electronic, with no zero-point energy unless they say so. The slab is Al56Ru56, with its lowest 56 atoms held, in a cell of 1.77 nm² by 27.5 Å, with a dipole correction. Its k-mesh is 2×2 shifted for structures and 3×3 shifted for energies, which are extrapolated from a Gaussian smearing of 0.2 eV. Each energy had a search for lower electronic states. rev-vdW-DF2's also tested for a magnet, and the other methods have spin only where it found one. Wavenumbers are with the slab held still, so by the reduced mass the stretch of a bond to one of its atoms is too low, by up to about half where that atom is much the lighter. Reactants and products are each at their lowest found, and apart, from runs that aren't among those timed here. Atoms count as bonded within 1.22 times the sum of their covalent radii plus 0.1 Å, and hollows of different stacking aren't told apart.", "search": "The learned potential PET-MAD began 18 scans and 40 guesses with the bonds half made, and refined the lowest, which it also tried at 24 other places. Another learned potential climbed from 32 copies of the lowest tops. DFT tried 1 of the lowest paths, and a lower one may exist. Moves between sites and conformers are taken to be faster than the step. One calculator jumped between all these structures, which is the likely cause of any warning on its trajectory's energy.", "known_errors": ["Against 15 barriers of small molecules on Ru, Rh, Ir and NiAl, derived from measurements (three are those of functionals that match molecular beams, one of them RPBE), the mean absolute error was 0.41 eV (46% of the mean size) in rev-vdW-DF2, 0.50 (55%) in r²SCAN+rVV10, 0.35 (39%) in optB88-vdW and 0.16 (18%) in RPBE. On average rev-vdW-DF2 put the 7 from the gas 0.56 eV (77%) too low, the 5 splittings on the surface 0.29 eV (31%) too low and the 3 recombinations 0.28 eV (22%) too high. In rev-vdW-DF2, 29 differences between them of over 0.2 eV (0.87 on average) were 58% off, and 86% had the right sign. So rev-vdW-DF2 missed our pass mark (0.2 eV and 25%, with differences under 50% off and 85% right in sign). RPBE met it. Trends between faces are barely tested. No measured case had a halogen, a precursor or a large ligand, or was on Mo or a silicide.", "In all 26 whole reactions that were checked against tabulated enthalpies (of metal halides, carbonyls and RuO₄), all four methods put the way from the gaseous precursor to the film too far uphill, by a mean 1.6 to 1.9 eV a molecule (47% to 57% of the mean size). Their spread doesn't show this error, and how it's shared among the steps is unknown.", "A random 162 steps were searched again on PET-MAD alone, about three times as hard and from another seed. In rev-vdW-DF2 its top was over 0.1 eV lower (about 14% of a typical barrier) in 24, and that much higher in 11. Only 10 of the lower ones were converged saddles that lead to the products, and those were at most 0.5 eV lower.", "As a test of the program alone, VASP made r²SCAN+rVV10 single points on the same structures for 1099 steps of smaller fragments without spin. Its barriers differed from our DFT code's by a mean 0.004 eV (0.6% of their mean size), and by at most 0.03."], "outcome": "The top is a saddle that was converged on DFT's forces, with a negative curvature along its mode. DFT relaxations from its two sides gave the structures before and after it. Those could stop at 0.05 eV/Å, so either may be a shelf and no true minimum.", "top_above_the_reactants_eV": {"rev-vdW-DF2": 1.17, "r²SCAN+rVV10": 1.21, "optB88-vdW": 1.22, "RPBE": 1.64, "range": "0.47 eV, 36% of their mean size (0.05 eV without RPBE)"}, "reaction_energy_eV": {"rev-vdW-DF2": -0.53, "r²SCAN+rVV10": -0.65, "optB88-vdW": -0.49, "RPBE": -0.32, "range": "0.33 eV, 66% of their mean size (0.16 eV without RPBE)", "signs": "agree"}, "rates": {"about": "By transition-state theory, at kT/h over the highest in free energy of the top and the two sides, with no tunnelling, diffusion or count of equivalent paths. Where two fragments meet, a constant is per site, and is to be multiplied by both coverages. The adsorbate's atoms vibrate harmonically on a rigid slab, with imaginary modes and those under 50 cm⁻¹ raised to that, which understates the entropy of what is loosely bound.", "°C": [200, 300, 400], "forward": {"rev-vdW-DF2_zero_point_change_to_the_top_eV": -0.19, "rev-vdW-DF2_prefactor_over_the_top_at_300_°C_per_s": "1.9e+12", "log10_rate_constant_per_s": {"rev-vdW-DF2": [1.7, 3.6, 5.0], "r²SCAN+rVV10": [1.3, 3.3, 4.7], "optB88-vdW": [1.3, 3.3, 4.7], "RPBE": [-3.2, -0.5, 1.5], "range": [4.9, 4.1, 3.5], "range_without_RPBE": [0.4, 0.3, 0.3]}}, "backward": {"rev-vdW-DF2_zero_point_change_to_the_top_eV": -0.05, "rev-vdW-DF2_prefactor_over_the_top_at_300_°C_per_s": "2.3e+12", "log10_rate_constant_per_s": {"rev-vdW-DF2": [-5.3, -2.2, 0.0], "r²SCAN+rVV10": [-7.0, -3.6, -1.2], "optB88-vdW": [-5.3, -2.2, 0.0], "RPBE": [-8.0, -4.4, -1.9], "range": [2.7, 2.2, 1.9], "range_without_RPBE": [1.7, 1.4, 1.2]}}}, "in_rev-vdW-DF2": {"apart": {"Ru(CH3CH(CH2)CH3)Cl(CO)3*": "Ru to 2 Al and 2 Ru; C to 1 Al and 2 Ru (×3); O to 1 Ru (×2); Cl to 2 Ru", "Ru(CH3C(CH2)CH3)Cl(CO)3*": "Ru to 2 Al and 2 Ru; C to 1 Al and 2 Ru (×3); O to 1 Ru (×2); Cl to 2 Ru", "H*": "H to 2 Ru"}, "along_the_path": {"before": {"eV_against_the_top_on_the_structures_mesh": -1.04, "parting_C5–H6_Å": 1.1, "bonded": "Ru to 2 Al and 2 Ru; C to 1 Al and 2 Ru (×3); O to 1 Ru (×2); Cl to 2 Ru"}, "top": {"eV_against_the_top_on_the_structures_mesh": 0.0, "parting_C5–H6_Å": 1.64, "bonded": "Ru to 2 Al and 2 Ru; H to 1 Ru; C to 1 Al and 2 Ru (×3); O to 1 Ru (×2); Cl to 2 Ru"}, "after": {"eV_against_the_top_on_the_structures_mesh": -1.31, "parting_C5–H6_Å": 3.86, "bonded": "Ru to 2 Al and 2 Ru; H to 1 Ru; C to 1 Al and 2 Ru (×3); O to 1 Ru (×2); Cl to 2 Ru"}}, "at_the_top": {"bonds_to_the_slab_Å": {"Ru1–Al(s)": [2.61, 2.61], "Ru1–Ru(s)": [2.71, 2.89], "H6–Ru(s)": [1.76], "C15–Ru(s)": [1.99, 2.06], "C15–Al(s)": [2.4], "C17–Ru(s)": [2.13, 2.18], "C17–Al(s)": [2.23], "O18–Ru(s)": [2.22], "C19–Ru(s)": [2.14, 2.17], "C19–Al(s)": [2.21], "O20–Ru(s)": [2.21], "Cl21–Ru(s)": [2.53, 2.58]}, "own_bonds_Å": {"Ru1–C2": 2.32, "C2–C5": 1.45, "C5–C7": 1.51, "C5–C11": 1.51, "Ru1–C15": 2.52, "Ru1–O16": 2.26, "C15–O16": 1.24, "Ru1–C17": 2.0, "C17–O18": 1.25, "Ru1–C19": 2.0, "C19–O20": 1.25, "Ru1–Cl21": 2.6}, "bader_charge_e": -2.5, "bader_charges_e": {"Ru1": 0.33, "C2": -0.14, "C5": -0.0, "C7": 0.01, "C11": 0.01, "C15": 0.36, "O16": -1.09, "C17": 0.26, "O18": -1.06, "C19": 0.23, "O20": -1.06, "Cl21": -0.48}, "work_function_eV": {"clean": 4.91, "with_it": 4.74}, "d_band_centre_of_the_bonded_atoms_when_clean_eV": -0.83, "largest_move_of_a_slab_atom_Å": 0.37, "wavenumbers_cm-1": "868i 74 81 92 100 123 138 152 158 171 182 188 193 201 231 243 252 275 310 327 342 351 377 383 386 417 423 429 452 467 468 565 595 717 792 799 855 906 959 995 995 1012 1216 1246 1313 1339 1351 1398 1402 1420 1425 1438 1446 1452 1472 2905 2911 2948 2954 2975 3063 3069 3071", "structure_Å": "Ru1 0.00 0.00 1.95; C2 0.85 -1.25 3.71; H3 -0.13 -1.48 4.16; H4 1.38 -0.41 4.17; C5 1.67 -2.42 3.45; H6 1.73 -2.48 1.81; C7 1.12 -3.80 3.67; H8 0.05 -3.89 3.47; H9 1.67 -4.55 3.08; H10 1.29 -4.06 4.74; C11 3.16 -2.37 3.69; H12 3.68 -3.14 3.11; H13 3.60 -1.39 3.50; H14 3.33 -2.61 4.76; C15 0.17 2.47 1.47; O16 0.34 2.13 2.65; C17 1.95 -0.17 1.52; O18 2.95 0.15 2.19; C19 -0.52 -1.88 1.51; O20 -1.16 -2.72 2.17; Cl21 -2.49 0.71 2.20; Al(s) 1.12 1.01 -0.18; Al(s) -1.34 -0.70 -0.18; Ru(s) 1.23 -1.75 0.29; Ru(s) -1.34 1.87 0.21; Ru(s) 1.09 3.57 0.09; Ru(s) 3.54 0.10 0.06; Ru(s) -1.30 -3.30 0.05; Ru(s) -3.73 0.18 0.06"}}, "notes": ["Whatever has over nine atoms other than H is in a wider cell than the rest. Each energy is taken against its own cell's clean slab."], "doubts": ["Some of these results are doubtful; see the notes after them."], "notes_on_the_results": {"doubts": ["Ru(CH3CH(CH2)CH3)Cl(CO)3* has a ligand that touches its Ru only by another atom than the usual C, which is 2.55 Å away.", "Ru(CH3C(CH2)CH3)Cl(CO)3* has a ligand that touches its Ru only by another atom than the usual C, which is 2.60 Å away."]}, "run_times": ["a search for a fragment's poses with the learned potential PET-MAD (133 atoms): 1,786 s on 16 vCPUs (Intel Xeon).", "a search for a step's saddles with the learned potential PET-MAD (133 atoms): 2,731 s on 16 vCPUs (Intel Xeon).", "rev-vdW-DF2 search for a saddle and its ends in our DFT code, with the learned potential PET-MAD choosing the steps (133 atoms): 4,038 s on 16 vCPUs (Intel Xeon).", "rev-vdW-DF2 relaxation of a slab in our DFT code (112 atoms): 59 s on 16 vCPUs (Intel Xeon).", "rev-vdW-DF2 single point on a slab in our DFT code, with a search for lower electronic states, 2 runs (112 atoms): 66 to 574 s each on 16 vCPUs (AMD EPYC, Intel Xeon).", "r²SCAN+rVV10 single point on a slab in our DFT code, with a search for lower electronic states, 2 runs (112 to 133 atoms): 235 to 606 s each on 16 vCPUs (AMD EPYC).", "optB88-vdW single point on a slab in our DFT code, with a search for lower electronic states, 2 runs (112 to 133 atoms): 91 to 145 s each on 16 vCPUs (AMD EPYC, Intel Xeon).", "RPBE single point on a slab in our DFT code, with a search for lower electronic states, 2 runs (112 to 133 atoms): 68 to 84 s each on 16 vCPUs (AMD EPYC, Intel Xeon).", "searches for saddles and their ends with a learned potential, and not DFT (133 atoms): 18 s on one shared H100.", "a run of our DFT code that needed more memory (133 atoms): 637 s on 16 vCPUs (AMD EPYC).", "rev-vdW-DF2 single point on a slab in our DFT code, with a search for lower electronic states (133 atoms): 301 s on 32 vCPUs (AMD EPYC).", "rev-vdW-DF2 force constants of an adsorbate by finite differences in our DFT code, 4 runs (133 atoms): 1,067 to 1,933 s each on 16 vCPUs (AMD EPYC, Intel Xeon)."]}